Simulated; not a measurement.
{"formula": "CaGeO3", "space_group": "Pnma", "property": "relaxed structure and ground state", "method": {"name": "B3LYP", "program": "dft", "in_general": "The crystal is relaxed with density functional theory in a plane-wave PAW code, using B3LYP, a hybrid functional that was fitted to molecules, with a fifth of exact exchange, with spin. DFT starts from a learned potential's guess (PET-MAD or PET-OMat) where that lies near the starting structure, and from the starting structure too where the guess goes far. A few collinear magnetic orders are tried wherever a moment survives, and the relaxation keeps the starting symmetry unless such an order lowers it. All this is at 0 K, for perfectly ordered crystals, without zero-point energy, spin–orbit coupling, a Hubbard U or long-range dispersion forces. Here r²SCAN relaxes each crystal first and searches its magnetic orders. B3LYP then relaxes it again on a coarser k-mesh, and its energy is corrected to the usual mesh by the change that r²SCAN shows between the two. In HSE06, where we tested it, that leaves an error of about 2 meV per atom in an insulator, and up to 20 in a metal. Where both functionals give a crystal no moments and a gap of over 0.15 eV, and r²SCAN shows that the coarser mesh displaces its structure, that is corrected in the same way."}, "values": {"volume_Å3_per_atom": 10.61, "density_g_per_cm3": 5.03, "formation_energy_eV_per_atom": -2.347, "band_gap_eV": 3.87, "least_direct_gap_eV": 3.95, "magnetic_order": "none"}, "structure": {"cell": {"a": 5.339, "b": 7.503, "c": 5.299}, "sites": [["Ca", "4c", 0.0375, 0.25, 0.4925], ["Ge", "4a", 0, 0, 0], ["O", "4c", 0.485, 0.25, 0.5706], ["O", "8d", 0.2135, 0.5367, 0.712]], "relaxed_in": "B3LYP", "starting_structure": "a calculated one from the Materials Project", "before_relaxation": {"space_group": "Pnma", "cell": {"a": 5.374, "b": 7.553, "c": 5.332}, "sites": [["Ca", "4c", 0.0399, 0.25, 0.4917], ["Ge", "4a", 0, 0, 0], ["O", "4c", 0.484, 0.25, 0.5737], ["O", "8d", 0.2121, 0.5384, 0.7104]]}}, "notes_on_the_results": {"notes": ["Relaxed CaGeO₃: space group Pnma, 20 atoms in the primitive cell, 10.61 Å³ per atom, 5.03 g/cm³", "Neighbours: Ca has 10 O (8 at 2.33 to 2.62 and 2 at 2.98 to 3.00 Å) [2 more O at 3.17 Å]. Ge has 6 O (2 at 1.91 and 4 at 1.92 Å) [GeO₆ octahedron]. O1 has 2 Ge at 1.91 Å (157° apart) and 4 Ca (2 at 2.33 to 2.42 and 2 at 2.98 to 3.00 Å). O2 has 2 Ge at 1.92 Å (156° apart) and 3 Ca (1 at 2.35, 1 at 2.56 and 1 at 2.62 Å). The shortest Ca–Ge distance is 3.10 Å, Ca–Ca 3.71 Å and Ge–Ge 3.75 Å.", "Formation energy: −2.347 eV per atom, from fcc Ca (space group Fm-3m), Ge (space group Fd-3m) and O₂ molecules.", "Magnetism: no moments.", "r²SCAN had relaxed the crystal to 10.36 Å³ per atom.", "Band gap (B3LYP): 3.87 eV, indirect, from the zone-boundary point k = (0.5, 0, 0.5) to Γ. The least direct gap is 3.95 eV, at Γ. On this structure r²SCAN's gap is 2.65 eV, and its least direct gap is 2.73 eV. Here k is in the reciprocal axes of the conventional cell."]}, "run_times": {"this_calculation": ["r²SCAN single point, 4 runs (20 atoms): from 5 s (24 k-points) to 21 s (200 k-points) on 4 vCPUs (AMD EPYC), summing to 56 s.", "r²SCAN relaxation (20 atoms, 54 k-points, 5 steps): 5 s on 16 vCPUs (AMD EPYC).", "B3LYP relaxation (20 atoms, 24 k-points, 5 steps): 53 s on 16 vCPUs (Intel Xeon).", "r²SCAN single point with band energies (20 atoms, 54 k-points, bands at 73 k-points): 10 s on 16 vCPUs (Intel Xeon).", "r²SCAN single point with band energies (20 atoms, 54 k-points, bands at 15 k-points): 8 s on 4 vCPUs (AMD EPYC).", "B3LYP single point (20 atoms, 54 k-points): 13 s on 16 vCPUs (AMD EPYC).", "Together these used 26 vCPU-minutes."]}}